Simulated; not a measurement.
{"formula": "RhPt2Au", "space_group": "R-3m", "property": "relaxed structure and formation energy", "method": {"name": "r²SCAN", "program": "dft", "known_error": "On alloys and other crystals with few anions or none in our tests, it missed measured formation enthalpies by 0.05 eV per atom and volumes by 1.5% on average. Its competing phases and elements may have used any of our builds. Put on one zero, their energies agreed within 0.13 meV per atom in nine of ten, but about one magnetic run in fifty ended in another state."}, "notes": ["A learned potential took the relaxation's first steps, and DFT finished it. No distortion of lower symmetry was looked for, except any that an order of spins or orbitals brings, so the crystal may be unstable against one.", "The values with spin–orbit coupling rest on a further run, with no atom moved and the spins started along c. All the others leave it out.", "The hull is built from a list of measured and predicted phases of these elements, in the same method. Most of those were relaxed by a learned potential and then loosely by DFT, which in a few left the potential's cell as it was.", "In our tests the cohesive energies of 22 transition metals missed by 0.4 eV per atom on average, and a compound carries its elements' errors in proportion.", "The states at the Fermi level are averaged over about 0.1 eV.", "The formation energy is relative to fcc Rh, fcc Pt and fcc Au.", "Our list of phases has no other structure of this formula, so none was compared.", "The magnetic orders were compared without spin–orbit coupling, which is strong on Rh, and can change which is lowest.", "r²SCAN can give a metal moments that are too large, or that the real one lacks, and can choose the wrong order."], "caution": "Some of these results are doubtful; see the notes after them.", "values": {"formation_energy_eV_per_atom": 0.026, "energy_above_hull_meV_per_atom": 48, "cohesive_energy_eV_per_atom": 5.03, "band_gap_eV": 0.0, "states_at_fermi_level_per_eV_per_atom": 0.96, "unenhanced_sommerfeld_coefficient_mJ_per_K2_per_mol_of_atoms": 2.26, "density_g_per_cm3": 18.39, "volume_Å3_per_atom": 15.57, "magnetic_order": "ferromagnetic", "kind_of_order_is_decided_in_this_method": false, "net_moment_μB_per_formula_unit": 2.02, "formation_energy_with_spin_orbit_eV_per_atom": 0.023, "band_gap_with_spin_orbit_eV": 0.0, "states_at_fermi_level_with_spin_orbit_per_eV_per_atom": 1.07, "dimensions_of_bonding": 3, "is_polar": false, "nearest_neighbours_Å": {"Rh–Pt": 2.73, "Au–Au": 2.79}, "neighbours": {"Rh": "6 Pt at 2.73 Å and 6 Rh at 2.79 Å [cuboctahedron]", "Pt": "3 Rh at 2.73 Å, 6 Pt at 2.79 Å and 3 Au at 2.90 Å [cuboctahedron]", "Au": "6 Au at 2.79 Å and 6 Pt at 2.90 Å [cuboctahedron]"}, "lowest_mixture_of_other_formulas": [{"formula": "RhPt2", "space_group": "Immm", "share_of_atoms": 0.75, "formation_energy_eV_per_atom": -0.028, "structure_is_from": "Alexandria"}, {"formula": "Au", "share_of_atoms": 0.25}], "energy_above_that_mixture_meV_per_atom": 48}, "structure": {"cell": {"a": 2.794, "c": 27.654}, "sites": [["Rh", "3a", 0, 0, 0], ["Pt", "6c", 0, 0, 0.2537], ["Au", "3b", 0, 0, 0.5]], "relaxed_in": "r²SCAN", "before_relaxation": {"source": "a calculated one from the Alexandria database", "space_group": "R-3m", "cell": {"a": 2.793, "c": 28.184}, "sites": [["Rh", "3a", 0, 0, 0], ["Pt", "6c", 0, 0, 0.2536], ["Au", "3b", 0, 0, 0.5]]}}, "notes_on_the_results": {"notes": ["The magnetic order is undecided, since the lowest states are too close to rank with confidence."]}, "run_times": {"relaxation_and_ground_state": ["The learned potential PET-MAD, first guess at the structure, which DFT may not use (4 atoms): 11 s on 4 vCPUs (Intel Xeon).", "r²SCAN single point, 7 runs: from 8 s (4 atoms, 784 k-points, light settings) to 17 s (4 atoms, 1,600 k-points, spin-polarised, light settings) on 4 vCPUs (AMD EPYC), summing to 89 s.", "r²SCAN single point, 5 runs (spin-polarised): from 18 s (8 atoms, 392 k-points, light settings) to 63 s (16 atoms, 400 k-points) on 16 vCPUs, summing to 3.1 min.", "r²SCAN relaxation (4 atoms, 675 k-points, spin-polarised, 5 steps): 21 s on 4 vCPUs (AMD EPYC).", "r²SCAN relaxation, 4 runs (spin-polarised): from 20 s (4 atoms, 3,456 k-points, 5 steps) to 94 s (16 atoms, 400 k-points, 5 steps) on 16 vCPUs (AMD EPYC), summing to 3.6 min.", "r²SCAN single point, 2 runs (spin-polarised, light settings): 25 s (8 atoms, 392 k-points) and 72 s (16 atoms, 256 k-points) on 16 vCPUs (AMD EPYC).", "r²SCAN single point with band energies (4 atoms, 3,456 k-points, bands at 338 k-points, spin-polarised): 17 s on 16 vCPUs (AMD EPYC).", "r²SCAN single point with density of states (4 atoms, 2,646 k-points, spin-polarised): 16 s on 16 vCPUs (AMD EPYC).", "r²SCAN+SOC single point with density of states (4 atoms, 2,646 k-points): 33 s on 16 vCPUs (AMD EPYC).", "Together these used 2.6 vCPU-hours."]}}